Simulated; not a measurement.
{"formula": "EuBi2O4Br", "space_group": "P4/mmm", "property": "lattice thermal conductivity", "of": {"temperature_K": 600}, "method": {"name": "the phonons' Boltzmann equation with three-phonon, four-phonon and isotope scattering but none by spins, and wave-like tunnelling between branches, on forces from r²SCAN", "program": "The DFT code, phono3py 4.13 and FourPhonon 1.3, with our own scripts for the force constants", "known_error": "In our test of r²SCAN near 300 K on 7 crystals with such strongly damped phonons, it was typically a factor of 1.4 from the measured value, and mostly too low. None of those was a metal or a magnet, or held hydrogen."}, "notes": ["The conductivity is a mean over directions, for the perfect lattice as it is at 0 K, whether or not that survives to this temperature.", "The force constants were fitted to the forces in 48 randomly displaced supercells, with Born charges found by perturbation theory with PBEsol+U, on the crystal as relaxed in that, with a U of 8.8 eV on Eu.", "The strongest bonds set the cubic forces' share, which says little of a loosely held atom.", "The carriers' medians are weighted by the heat that each mode carries, and that of the free path needn't be the product of the other two. These medians follow whichever modes still carry the heat, so more scattering can raise them.", "The carriers' speed along a direction is only its part that way, and the figures that name no direction are of the mean.", "Branches are counted from the lowest at each wavevector.", "The phonons' mesh has 1,125 wavevectors, and a listed mode's share of the heat is that of all its equivalent wavevectors together. The modes nearest Γ also stand for the longer waves that the mesh misses, so their shares, and those of the lowest frequencies, depend on the mesh. The four-phonon rates are sampled at random, so the lifetime and share of a mode that is scattered mostly that way can be far off.", "Tunnelling between branches is in the conductivity, and is left out of the shares of the heat and of the medians.", "The heat capacity and the diffusivity too are the vibrations' alone.", "Wavevectors q are in the reciprocal axes of the conventional cell.", "The vibrations are calculated without spin–orbit coupling, which can shift them with such heavy atoms.", "The remaining notes are on the crystal's structure and ground state.", "r²SCAN puts Eu's filled 4f levels too high, which narrows the gap of a compound of divalent Eu or closes it, and its volume can be 5% too small. It also binds trivalent Eu too weakly, by about 0.6 eV for each Eu atom beyond its usual error, in our test against measurement.", "Beside the open 4f shell of trivalent Ce, Eu or Yb, the gap in r²SCAN usually opens at the 4f levels, and was 4 to 8 times too narrow in our tests on five oxides.", "r²SCAN can choose the wrong magnetic order, or give one to a crystal that really has none."], "caution": "Some of these results are doubtful; see the notes after them.", "values": {"conductivity_W_per_m_K": 3.5, "conductivity_by_axis_W_per_m_K": {"a": 4.8, "b": 4.8, "c": 0.89}, "isotopically_pure_conductivity_W_per_m_K": 3.5, "conductivity_in_100_nm_grains_W_per_m_K": 2.9, "conductivity_by_axis_within_one_100_nm_grain_W_per_m_K": {"a": 4.0, "b": 4.0, "c": 0.62}, "frequency_below_which_heat_is_carried_in_100_nm_grains_cm-1": {"50%": 68, "90%": 329}, "percent_of_heat_by_the_lowest_three_branches_in_100_nm_grains": 56, "lattice_thermal_diffusivity_mm2_per_s": 1.5, "isochoric_heat_capacity_MJ_per_m3_K": 2.24, "heat_carriers": {"median_free_path_nm": 15, "median_speed_km_per_s": 2.1, "median_lifetime_ps": 6.9, "percent_of_heat_capacity_that_carries_half_the_heat": 2.6}, "heat_carriers_along_the_best_direction": {"median_speed_km_per_s": 1.9, "median_lifetime_ps": 6.4, "percent_of_heat_capacity_that_carries_half_the_heat": 1.9}, "heat_carriers_along_the_worst_direction": {"median_speed_km_per_s": 1.6, "median_lifetime_ps": 25, "percent_of_heat_capacity_that_carries_half_the_heat": 0.1}, "frequency_below_which_heat_is_carried_cm-1": {"50%": 57, "90%": 315}, "percent_of_heat_by_frequency_cm-1": {"0 to 50": 45, "50 to 100": 30, "100 to 150": 8, "150 to 200": 2, "200 to 250": 0, "250 to 300": 3, "300 to 350": 6, "350 to 400": 3, "over 400": 3}, "percent_of_heat_by_branch": {"1": 21, "2": 25, "3": 18, "4": 3, "5": 3, "6": 3, "7 to 24": 28}, "modes_that_carry_the_most_heat": [{"branch": 1, "at": "q = (1/15, 0, 1/5)", "equivalent_wavevectors": 8, "frequency_cm-1": 20, "speed_km_per_s": 2.0, "lifetime_ps": 58, "percent_of_heat": 2.6}, {"branch": 3, "at": "q = (1/15, 0, 0)", "equivalent_wavevectors": 4, "frequency_cm-1": 25, "speed_km_per_s": 4.4, "lifetime_ps": 24, "percent_of_heat": 2.5}, {"branch": 2, "at": "q = (1/15, 0, 0)", "equivalent_wavevectors": 4, "frequency_cm-1": 17, "speed_km_per_s": 2.9, "lifetime_ps": 49, "percent_of_heat": 2.3}, {"branch": 3, "at": "q = (1/15, 1/15, 1/5)", "equivalent_wavevectors": 8, "frequency_cm-1": 41, "speed_km_per_s": 4.0, "lifetime_ps": 12, "percent_of_heat": 1.8}, {"branch": 3, "at": "q = (1/15, 0, 1/5)", "equivalent_wavevectors": 8, "frequency_cm-1": 30, "speed_km_per_s": 3.3, "lifetime_ps": 15, "percent_of_heat": 1.8}, {"branch": 2, "at": "q = (1/15, 0, 1/5)", "equivalent_wavevectors": 8, "frequency_cm-1": 21, "speed_km_per_s": 2.5, "lifetime_ps": 22, "percent_of_heat": 1.6}, {"branch": 3, "at": "q = (1/15, 1/15, 0)", "equivalent_wavevectors": 4, "frequency_cm-1": 39, "speed_km_per_s": 4.4, "lifetime_ps": 16, "percent_of_heat": 1.5}, {"branch": 2, "at": "q = (2/15, 1/15, 1/5)", "equivalent_wavevectors": 16, "frequency_cm-1": 33, "speed_km_per_s": 2.5, "lifetime_ps": 16, "percent_of_heat": 1.5}], "heat_capacity_weighted_anharmonic_linewidth_percent_of_frequency": 5.9, "cubic_forces_at_classical_thermal_displacements_percent_of_harmonic": 22, "four_phonon_percent_of_heat_carrying_phonons_scattering": 18, "tunnelling_percent_of_conductivity": 9}, "structure": {"cell": {"a": 3.911, "c": 9.298}, "sites": [["Eu", "1a", 0, 0, 0], ["Bi", "2h", 0.5, 0.5, 0.2702], ["O", "4i", 0, 0.5, 0.1534], ["Br", "1b", 0, 0, 0.5]], "relaxed_in": "r²SCAN", "starting_structure": "a measured one from the Crystallography Open Database"}, "ground_state": {"method": "r²SCAN", "program": "dft", "energy_above_hull_meV_per_atom": 0, "magnetic_order": "antiferromagnetic"}, "notes_on_the_results": {"notes": ["The forces are those of the antiferromagnetic state that was calculated, at 0 K. Its spins then have less symmetry than the crystal, so the fit averages the force constants over their domains, and misses the harmonic forces by 2.2%. Heat that the spins carry is left out, and so is their scattering of phonons. That scattering would lower the lattice's part, above all where the spins are disordered. In our test at 300 K, MnF₂, MnO and MnTe, and NiO and Fe₂O₃ with a U, came out at 0.7 to 1.4 times their measured conductivities, but Cr₂O₃ at 3.4 times.", "The conductivity would be 34% higher without four-phonon scattering, and unchanged in the relaxation-time approximation.", "Our own correction for the longest sound waves, which phono3py's mesh samples poorly, gives 6% of the conductivity.", "The grains' walls are taken to scatter every phonon. The conductivity in grains includes 0.30 W/(m K) of tunnelling, which was calculated again with the walls' scattering added to the modes' widths. The values by axis within one grain include tunnelling.", "Tunnelling isn't calculated again for the mean values without four-phonon scattering and with one isotope of each element, but is held at 0.30 W/(m K).", "By the fitted force constants, the lowest optical mode at Γ is 57 cm⁻¹, moving the atoms mostly perpendicular to c, with 96% of its kinetic energy on Bi; and the lowest mode of the waves that double the cell, at Z, is 24 cm⁻¹, moving the atoms mostly perpendicular to c, with 67% of its kinetic energy on Bi and 24% on Eu. Under 40 cm⁻¹ the fit can be off by tens of cm⁻¹, and can hide a weak instability. A mode can be low because its atoms are heavy, so these shares needn't show which atom is held most loosely.", "At 600 K its phonons are strongly damped. Heat then also shifts their frequencies, which is left out, and can change the value by a third or more.", "A separate calculation of its harmonic spectrum, by frozen waves, found no imaginary mode at its own wavevectors.", "The remaining notes are on the crystal's structure and ground state.", "Its Eu has a moment of about 6 μB, which marks it as trivalent, or nearly so. The real trivalent ion has no moment in its ground state, since its orbital moment, which is left out here, cancels its spin. r²SCAN also puts its one empty majority-spin 4f level at or just above the Fermi level, which closes any real gap or makes it far too narrow."]}, "run_times": {"this_property": ["Drawing of randomly displaced supercells: 2 s on 4 vCPUs (AMD EPYC).", "r²SCAN single point, 52 runs (spin-polarised): from 19 s (48 atoms, 2×2×2 k-mesh) to 2.0 min (80 atoms, 18 k-points) on 16 vCPUs (AMD EPYC), summing to 38 min.", "PBEsol+U single point, 4 runs (16 atoms, spin-polarised): from 7 s (18 k-points, light settings) to 12 s (32 k-points) on 4 vCPUs (AMD EPYC), summing to 40 s.", "PBEsol+U search for the lowest filling of the orbitals, 2 runs (16 atoms, 12 k-points, spin-polarised, light settings): 7 to 30 s each on 4 vCPUs (AMD EPYC).", "PBEsol+U relaxation (16 atoms, 32 k-points, spin-polarised, 6 steps): 27 s on 4 vCPUs (AMD EPYC).", "PBEsol+U relaxation (16 atoms, 128 k-points, spin-polarised, 2 steps): 15 s on 16 vCPUs (AMD EPYC).", "PBEsol+U single point with band energies, 2 runs (16 atoms, 128 k-points, spin-polarised): 12 s (bands at 16 k-points) and 16 s (bands at 65 k-points) on 16 vCPUs (AMD EPYC).", "PBEsol+U DFPT permittivity and Born charges with their ground state (16 atoms, 80 k-points, further k-points of its own for the field's response, spin-polarised): 2.3 min on 16 vCPUs (AMD EPYC).", "phono3py and FourPhonon, phonon Boltzmann transport with three-phonon scattering and randomly sampled four-phonon processes, after a fit of force constants to given forces (8 atoms, 1,125 three-phonon q-points): 3.9 min on 16 vCPUs (AMD EPYC).", "Together these used 12 vCPU-hours."]}}